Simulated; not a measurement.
{"formula": "MnPd3", "space_group": "I4/mmm", "property": "dilute substitutional solute", "of": {"solute": "Au"}, "method": {"name": "r²SCAN supercell, relaxed in a fixed cell and corrected for its strain", "program": "dft", "known_error": "In pure non-magnetic metals, plain r²SCAN missed 22 measured heats of solution by 0.13 eV on average and up to 0.5, 32 changes of volume by 0.6 Å³ and up to 3.8, with transition metals' the worst, and 18 bindings with a vacancy by 0.07 eV and up to 0.2, and all three heats at saturation were 0.3 to 0.7 eV too high; no compound was checked; no magnet was checked in this functional."}, "notes": ["One atom of Au took the place of one of Pd or Mn in an antiferromagnetic supercell of 80 atoms that repeats every 8.7 Å, and the atoms were relaxed in the fixed cell. Each of four unlike sites was calculated.", "An element's sites are numbered in the order in which the structure lists them.", "The remaining notes are on the crystal's structure and ground state.", "r²SCAN can give a metal moments that are too large, or that the real one lacks, and can choose the wrong order."], "values": {"replaces": "Pd", "site": ["Pd", "4c", 0, 0.5, 0], "heat_of_solution_from_its_element_eV": -0.26, "chemical_potential_of_the_replaced_atom_for_that_heat_from_its_element_eV": -0.09, "heat_of_solution_at_saturation_eV": 0.02, "change_of_volume_Å3_per_solute_atom": 2.6}, "structure": {"cell": {"a": 3.897, "c": 15.654}, "sites": [["Mn", "4e", 0, 0, 0.1243], ["Pd", "4c", 0, 0.5, 0], ["Pd", "4d", 0, 0.5, 0.25], ["Pd", "4e", 0, 0, 0.3749]], "relaxed_in": "r²SCAN", "starting_structure": "a measured one from the Crystallography Open Database"}, "ground_state": {"method": "r²SCAN", "program": "dft", "energy_above_hull_meV_per_atom": 0, "magnetic_order": "antiferromagnetic"}, "notes_on_the_results": {"notes": ["Its heat of solution on Pd1 is −0.26 eV, counted from fcc Au (space group Fm-3m), so dissolving it gives off heat. That is for the growth of the host that favours the solute most, with a chemical potential, counted from the element at 0 K, of −0.09 eV for Pd, in equilibrium with solid MnPd₂ from the Materials Project. The heat would be −0.21 eV on Pd2, −0.19 eV on Pd3 and −0.11 eV on Mn, in the growth that favours each. So those differences needn't be site preferences. The Au prefers the site of Pd1 to that of Mn by 0.25 eV where the host is grown poorest in Pd, and the site of Pd1 to that of Mn by 0.11 eV where it is poorest in Mn. At saturation the heat on Pd1 is 0.02 eV, with chemical potentials, counted from the elements at 0 K, of −0.24 eV for Au and −0.06 eV for Pd, in equilibrium with solid MnPd₂Au from Alexandria. That heat depends on how stable solid MnPd₂Au really is, for which only a predicted structure was used. With little or no cost even then, it may dissolve far beyond the dilute limit, or form a compound that isn't listed.", "With the Au on Pd1, relaxing moves the nearest atoms: 4 Mn by 0.04 Å outwards; 8 Pd by 0.01 Å outwards. The Au stays on the site, and as nearest neighbours has 8 Pd at 2.77 Å and 4 Mn at 2.79 Å. By the cell's stress and the host's bulk modulus, each atom of Au would swell the crystal by 2.6 Å³, or 17% of a mean atom's volume. The Au itself has next to no moment. The cell has a net moment of 0.73 μB.", "On Pd2 the Au would change the volume by +2.6 Å³, and has 8 Pd at 2.77 Å and 4 Mn at 2.80 Å. On Pd3 it would change the volume by +2.6 Å³, and has 8 Pd at 2.78 Å and 4 Mn at 2.79 Å. On Mn it would change the volume by +3.2 Å³, and has 12 Pd at 2.79 Å.", "No site between the atoms was calculated. Each cell was relaxed again after the Au had been pushed 0.3 Å off its place, so that no symmetry could hold it. That gained no more than 0.02 eV. A lower form may still have been missed. Zero-point motion and the entropy of vibrations are left out."]}, "run_times": {"this_property": ["Choice of a supercell: 2 s on 16 vCPUs (AMD EPYC).", "r²SCAN single point (16 atoms, 700 k-points, spin-polarised): 3.2 min on 16 vCPUs (AMD EPYC).", "r²SCAN single point, 3 runs (spin-polarised): from 3.3 min (16 atoms, 700 k-points) to 11 min (80 atoms, 140 k-points) on 16 vCPUs (AMD EPYC), summing to 18 min.", "r²SCAN single point, 3 runs (80 atoms, 140 k-points, spin-polarised): 9.6 to 16 min each on 32 vCPUs (Intel Xeon), summing to 39 min.", "r²SCAN relaxation in a fixed cell, 12 runs (80 atoms, 18 k-points, spin-polarised): from 2.4 min (3 steps) to 5.2 min (5 steps) on 16 vCPUs (AMD EPYC), summing to 51 min.", "Together these used 40 vCPU-hours.", "Its runs, timed or not, include those on the perfect crystal, but not any shared ones behind its elements' energies and its competing phases."]}}